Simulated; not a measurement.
{"formula": "Co3Ir", "space_group": "P-6m2", "property": "band gap", "method": {"name": "HSE06, without phonons or spin–orbit coupling", "program": "dft", "known_error": "In our tests HSE06 closed several narrow gaps, of up to 0.3 eV, and an optical one of 0.75 eV. A zero can also be false where the real crystal has a lower symmetry."}, "notes": ["The remaining notes are on the crystal's structure and ground state.", "r²SCAN puts the magnetic metals Cr, Fe and Co too low in energy beside many of their compounds, so one that has been made can seem unstable, most of all where that element is among its competing phases.", "r²SCAN can give a metal moments that are too large, or that the real one lacks, and can choose the wrong order."], "caution": "The crystal's structure or ground state is in some doubt; see the notes after the results.", "values": {"band_gap_eV": 0.0}, "structure": {"cell": {"a": 2.603, "c": 8.131}, "sites": [["Co", "1a", 0, 0, 0], ["Co", "2h", "1/3", "2/3", 0.2384], ["Ir", "1b", 0, 0, 0.5]], "relaxed_in": "r²SCAN", "starting_structure": "a calculated one from the Materials Project"}, "ground_state": {"method": "r²SCAN", "program": "dft", "energy_above_hull_meV_per_atom": 63, "band_gap_eV": 0.0, "band_gap_with_spin_orbit_eV": 0.0, "magnetic_order": "ferromagnetic"}, "notes_on_the_results": {"notes": ["Neither spin has a gap at the Fermi level in HSE06.", "The remaining notes are on the crystal's structure and ground state.", "Another structure of this formula, one built by analogy with a form of Mn₃Ir, in space group P6_3/mmc, lies 47 meV per atom below the crystal."]}, "run_times": {"this_property": ["HSE06 single point with band energies (4 atoms, 400 k-points, bands at 6 k-points, spin-polarised): 52 s on 16 vCPUs (AMD EPYC).", "HSE06 single point (4 atoms, 400 k-points, spin-polarised): 20 s on 16 vCPUs (AMD EPYC).", "Together these used 19 vCPU-minutes."]}}